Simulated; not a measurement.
{"formula": "Ag2BiScSe4", "space_group": "P2/m", "property": "band gap under pressure", "method": {"name": "r²SCAN, from cells of slightly less and more volume with the shape and atoms relaxed, at 0 K", "program": "dft", "known_error": "In our tests of r²SCAN on nine mostly stiff crystals without moments, the gap's dE/d ln V was on average 1.0 eV from the measured one and its dE/dP 7 meV per GPa, though a soft crystal's error per GPa can be many times that."}, "notes": ["The slopes leave out spin–orbit coupling, which can change them.", "The remaining notes are on the crystal's structure and ground state.", "r²SCAN puts Cu's and Ag's filled d levels too high, so such a compound's gap is typically 0.6 to 1.1 eV too narrow, and can close.", "With spin–orbit coupling a gap in r²SCAN is usually too narrow, so it needn't be nearer the real one than the gap without."], "caution": "Some of these results are doubtful; see the notes after them.", "structure": {"cell": {"a": 6.968, "b": 4.046, "c": 7.096, "beta": 109.87}, "sites": [["Ag", "1a", 0, 0, 0], ["Ag", "1f", 0, 0.5, 0.5], ["Bi", "1e", 0.5, 0.5, 0], ["Sc", "1g", 0.5, 0, 0.5], ["Se", "2m", 0.2508, 0, 0.7313], ["Se", "2n", 0.2623, 0.5, 0.267]], "relaxed_in": "r²SCAN", "starting_structure": "a calculated one from the Alexandria database"}, "values": {"gap_slope_with_pressure_meV_per_GPa": -53.9, "gap_slope_with_log_volume_eV": 3.39, "least_direct_gap_slope_with_log_volume_eV": null, "hydrostatic_bulk_modulus_GPa": 62.8}, "ground_state": {"method": "r²SCAN", "program": "dft", "energy_above_hull_meV_per_atom": 35, "band_gap_eV": 0.64, "band_gap_with_spin_orbit_eV": 0.47, "magnetic_order": "none"}, "notes_on_the_results": {"notes": ["With 2% less and more volume (steps of 0.02 in ln V), and the shape and atoms relaxed, the pressure changes by +1.32 and −1.19 GPa, which is a bulk modulus of 62.8 GPa. Each 1% of volume changes a by 0.52%, b by 0.26% and c by 0.25%, and the angles too.", "The r²SCAN gap changes by −68 meV when squeezed and by +67 meV when stretched, so dE/d ln V is 3.39 eV and dE/dP is −53.9 meV per GPa.", "The least direct gap changes by −44 meV when squeezed and by −10 meV when stretched. Those make no single slope. The squeezed side alone gives a dE/d ln V of 2.20 eV and the stretched side −0.49, and neither counts as a result."]}, "run_times": {"this_property": ["r²SCAN relaxation in a fixed cell, 9 runs (8 atoms, 224 k-points): from 9 s (1 step) to 16 s (3 steps) on 16 vCPUs (AMD EPYC), summing to 2.0 min.", "r²SCAN single point with band energies, 3 runs (8 atoms, 120 k-points): from 17 s (bands at 58 k-points) to 17 s (bands at 56 k-points) on 4 vCPUs (AMD EPYC), summing to 51 s.", "Together these used 36 vCPU-minutes."]}}